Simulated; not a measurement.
{"formula": "BaIn2O4", "space_group": "P2_1/c", "property": "point defect", "of": {"defect": "O vacancy", "site": ["O", "4e", 0.0914, 0.6948, 0.4463]}, "method": {"name": "DD-RSH-CAM supercell at one k-point, with the atoms relaxed from where r²SCAN left them after a search in PBEsol, and corrected for its size, with r²SCAN's changes of energy in a larger supercell of 224 atoms", "program": "VASP 6.6.1, with our DFT code for the band gap and the permittivities, and pydefect 0.10.1 for the correction", "known_error": "Seven anion vacancies' levels were 0.2 eV from measured ones on average; those tests had no larger supercell and no relaxation in the hybrid."}, "notes": ["An element's sites are numbered in the order in which the structure lists them.", "In our tests on nine oxides of Zn, Cd or main-group metals, DD-RSH-CAM's gap was always wider than the measured one, by 0.7 eV on average. So this gap may be too wide, and levels may lie nearer one edge or both than is given.", "The remaining notes are on the crystal's structure and ground state.", "The gap of an oxide of Zn, Cd, In or tetravalent Sn in r²SCAN is often half the real one."], "caution": "Some of these results are doubtful; see the notes after them.", "structure": {"cell": {"a": 10.424, "b": 5.847, "c": 14.478, "beta": 110.06}, "sites": [["Ba", "4e", 0.0799, 0.2438, 0.4384], ["Ba", "4e", 0.2461, 0.7436, 0.3092], ["In", "4e", 0.0821, 0.2433, 0.1864], ["In", "4e", 0.2729, 0.7496, 0.5701], ["In", "4e", 0.3784, 0.2457, 0.6929], ["In", "4e", 0.4445, 0.2462, 0.4462], ["O", "4e", 0.0089, 0.0175, 0.2677], ["O", "4e", 0.0914, 0.6948, 0.4463], ["O", "4e", 0.1881, 0.0419, 0.6149], ["O", "4e", 0.2155, 0.5069, 0.6543], ["O", "4e", 0.2833, 0.2025, 0.8168], ["O", "4e", 0.367, 0.5755, 0.9803], ["O", "4e", 0.419, 0.0523, 0.065], ["O", "4e", 0.4614, 0.5958, 0.1917]], "relaxed_in": "r²SCAN", "starting_structure": "a calculated one from the Materials Project"}, "values": {"host_band_gap_eV": 3.91, "stable_charges": [2, 0], "further_charges_may_be_stable": true, "transition_levels": [{"charges": "+2/0", "above_valence_band_eV": 3.48, "below_conduction_band_eV": 0.43}]}, "ground_state": {"method": "r²SCAN", "program": "our DFT code", "energy_above_hull_meV_per_atom": 20, "magnetic_order": "none"}, "notes_on_the_results": {"notes": ["Charges from +2 to 0 were calculated, in a supercell of 112 atoms whose images lie 11.7 Å apart. There, at one mean-value k-point, away from Γ, VASP relaxed 18 defect structures with PBEsol, and then, with r²SCAN, the best at each charge that the defect held. A relaxation stops, often at its first step in the second functional, once it is predicted to gain under 4 meV more in the first or 8 meV in the second, and that gain is counted. One that runs out of steps may have up to 50 meV left. The size correction (after Kumagai and Oba) uses a static permittivity of 16 to 33 by axis. Each of three sites of O had its own search through the charges. The numbers here are for the site O2, on which the defect costs least in r²SCAN, to within 0.1 eV, in mid-gap. Of the eight sites that O has, only three were calculated.", "VASP then relaxed the perfect cell and three of the defect's structures in DD-RSH-CAM, on the same lattice. The perfect cell's atoms moved by up to 0.10 Å, which gained 0.21 eV, and the defect's structures were given the same moves beforehand. The valence-band top is the perfect cell's highest level, moved by r²SCAN's step from its k-point to the true top. The gap of 3.91 eV is DD-RSH-CAM's by our DFT code on r²SCAN's structure, plus the 0.16 eV by which relaxing widened it at the cell's k-point. DD-RSH-CAM's share of exact exchange falls from 100% at short range to 23% at long range, which is the inverse of the crystal's electronic permittivity, and is half way between at 0.3 Å.", "With r²SCAN, VASP also relaxed the states that are stable or nearly so in a larger supercell, of 224 atoms whose images lie 14.7 Å apart, and corrected them likewise. That changed their energies by +0.04 eV at +2, +0.03 eV at +1 and +0.06 eV at 0. DD-RSH-CAM wasn't run in that cell, and its energies at those charges are given the same changes.", "As the Fermi level rises through the gap, the defect's charge seems to go from +2 to 0. (+2/0) lies 3.48 eV above the valence-band top and 0.43 eV below the conduction-band bottom. It takes more than one electron at once, but there the charge +1 lies 0.09 eV higher, so near that a negative U isn't shown. No negative state was found to be stable in the gap.", "Counting from the valence-band top, the study from r²SCAN's energies, in HSE06's gap of 2.7 eV, has (+2/+1) at 2.38 eV; (+1/0) at 2.58 eV. That puts (+2/+1) 0.32 eV and (+1/0) 0.13 eV below HSE06's conduction-band bottom. That study's energy at a charge of +1 isn't plain r²SCAN's, whose self-interaction tends to spread a carrier. The trapped electron's energy is taken from its orbital, as calculated in the same structure without that carrier. Not all of that study's levels are settled.", "At a charge of +2, its 2 nearest In (at first 2.16 Å away) move about 0.35 Å outwards. At a charge of 0, its 2 nearest In (at first 2.16 Å away) move by 0.3 to 0.7 Å inwards.", "The defect's own relaxation in DD-RSH-CAM gained 0.06 eV at +2, 0.06 eV at +1 and 0.10 eV at 0. With self-interaction taken out, the study in r²SCAN traps an electron 0.32 eV from the conduction-band bottom, at a charge of +1. Methods can differ by half an eV or more on such a carrier, even on one structure.", "The following capture's numbers are only for information, and aren't settled, since one of its two states isn't counted as stable. At a charge of 0 the defect can capture a hole from the valence-band top, which frees 3.40 eV. The atoms then move, by 12.4 amu^½ Å in mass-weighted distance, and give 1.86 eV to phonons, so the emission peaks at 1.54 eV. Of that relaxation, 0.30 eV is the correction for the cell's size, mostly for the ions' polarisation beyond it. The motion and its forces are only those within the cell. By the forces that set off that motion, the phonons' mean energy is 31 meV, and so the Huang–Rhys factor is 59. That makes the band 0.57 eV wide at half its height in the cold, and 0.77 eV at 300 K. The two states' parabolas cross 0.32 eV up, which is the classical barrier to capture without light. Any error in DD-RSH-CAM's gap passes into these energies. This capture is at the level (+1/0), 3.40 eV above the valence-band top and 0.52 eV below the conduction-band bottom. That isn't among the levels above, since the state at a charge of +1 misses being stable by 0.09 eV where it comes nearest. In that state, with one unpaired electron and 38% of the atoms' spin on one In and two O, its 2 nearest In (at first 2.16 Å away) move about 0.15 Å outwards.", "No run was made at a negative charge, since the search stops where PBEsol shows no level of the defect's own for more electrons, so such a state isn't ruled out.", "The levels on the other sites are only for information, and are from r²SCAN's energies in the first supercell, counted from HSE06's valence-band top. On O4 it costs 0.29 eV more in mid-gap, and has (+2/0) unsettled at 2.27 eV. On O8 it costs 0.23 eV more in mid-gap, and has (+2/0) unsettled at 2.26 eV. Another site is within 0.1 eV of the cheapest somewhere in the gap, and its donor and deepest levels may differ from the reported site's by over 0.25 eV, so the real crystal may have both sites' levels. So a lower state on another site may have been missed.", "The study in r²SCAN has these doubts, which the hybrid hasn't tested. A separate search, for the crystal's neutral vacancies, which our DFT code relaxed from a learned potential's guesses, found this defect lower without the larger supercell, with a formation energy at the valence-band top of 0.57 eV at a charge of 0, though perhaps on another site. So a stable charge or a level may be missing or wrong here.", "The remaining notes are on the crystal's structure and ground state.", "The crystal lies 20 meV per atom above another structure of this formula, one from OQMD in space group P2_1/m."]}, "run_times": {"this_property": ["Our DFT code, r²SCAN DFPT permittivity and Born charges with their ground state (56 atoms, 18 k-points, further k-points of its own for the field's response): 5.7 min on 16 vCPUs (AMD EPYC).", "Our DFT code, RPA@r²SCAN dielectric matrix at one q-point with its ground state (56 atoms, 2 k-points, 3,458 empty bands, 100 eV screening cutoff): 11 min on 16 vCPUs (Intel Xeon).", "Our DFT code, DD-RSH-CAM single point (56 atoms, 12 k-points): 4.3 min on 32 vCPUs (AMD EPYC).", "Our DFT code, DD-RSH-CAM's screened stand-in single point with band energies (56 atoms, 12 k-points, bands at 7 k-points): 6.8 min on 32 vCPUs (AMD EPYC).", "Our DFT code, r²SCAN single point (56 atoms, 12 k-points): 59 s on 4 vCPUs (Intel Xeon Platinum 8124M).", "Our DFT code, HSE06 single point with band energies (56 atoms, 12 k-points, bands at 7 k-points): 13 min on 32 vCPUs (Intel Xeon).", "Our DFT code, r²SCAN single point with band energies (56 atoms, 30 k-points, bands at 4 k-points): 38 s on 4 vCPUs (Intel Xeon 6975P-C).", "Our DFT code, r²SCAN DFPT Γ-point phonons, permittivity and Born charges with their ground state (56 atoms, 18 k-points, further k-points of its own for the field's response): 10 min on 16 vCPUs (AMD EPYC).", "pydefect, finite-size charge corrections, 37 runs: 2 to 9 s each on 4 vCPUs, summing to 2.2 min.", "Its runs, timed or not, include those on the perfect crystal, and the semilocal search for the defect's structures."]}}